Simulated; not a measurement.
{"formula": "Ag2WO4", "space_group": "Pnnm", "property": "the optical frequencies, with the atoms that move in each", "method": {"name": "lattice dynamics at Γ, starting from the crystal as relaxed in optB86b-vdW", "program": "VASP 6.6.1", "run_in": "optB86b-vdW", "as_run": ["VASP calculated the vibrations at Γ from displacements in optB86b-vdW, for the relaxed crystal."], "in_general": "The harmonic frequencies at the zone centre of the primitive cell are calculated in the ground state's own method and magnetic order, for a metal or an insulator. They leave out the longitudinal shift, anharmonicity and the rest of the zone, so they can't show that a crystal is stable. Against 15 or more crystals' measurements, r²SCAN's and HSE06's highest frequency was typically 2 or 3% off, more if soft. Our DFT code gives the force constants, or VASP the forces on displaced atoms, from which our own scripts take them. The scripts impose the crystal's symmetry and the acoustic sum rule, and find the modes."}, "notes": ["VASP calculated the vibrations at Γ from displacements in optB86b-vdW, for the relaxed crystal."], "caution": "Some of these results are doubtful; see the notes after them.", "values": {"lowest_optical_vibration_at_Γ_in_cm⁻¹": 18, "highest_vibration_at_Γ_without_the_longitudinal_shift_in_cm⁻¹": 852}, "structure": {"cell": {"a": 5.784, "b": 11.111, "c": 11.825}, "sites": [["Ag", "2a", 0, 0, 0], ["Ag", "2c", 0, 0.5, 0], ["Ag", "4e", 0, 0, 0.37], ["Ag", "8h", 0.0374, 0.2361, 0.1797], ["W", "4f", 0, 0.5, 0.3487], ["W", "4g", 0.4396, 0.7542, 0], ["O", "4g", 0.1626, 0.6727, 0], ["O", "4g", 0.3591, 0.0925, 0], ["O", "8h", 0.1021, 0.8098, 0.3816], ["O", "8h", 0.1888, 0.58, 0.255], ["O", "8h", 0.2146, 0.3744, 0.3856]], "relaxed_in": "optB86b-vdW", "starting_structure": "a calculated one from the Materials Project"}, "notes_on_the_results": {"notes": ["Optical vibrations at Γ in cm⁻¹, each with the element that has the largest share of its kinetic energy: 18 (51% Ag), 22 (75% Ag), 26 (57% Ag), 31 (79% Ag), 33 (79% Ag), 35 (91% Ag), 36 (64% Ag), 37 (59% Ag), 37 (82% Ag), 38 (39% W), 38 (97% Ag), 41 (98% Ag), 44 (90% Ag), 46 (96% Ag), 46 (52% Ag), 47 (90% Ag), 47 (88% Ag), 48 (99% Ag), 50 (81% Ag), 50 (80% Ag), 51 (98% Ag), 51 (81% Ag), 53 (38% W), 53 (96% Ag), 56 (94% Ag), 56 (41% O), 59 (57% Ag), 62 (63% Ag), 62 (82% Ag), 62 (72% Ag), 63 (99% Ag), 66 (66% Ag), 66 (84% Ag), 70 (97% Ag), 72 (91% Ag), 73 (91% Ag), 73 (49% W), 74 (90% Ag), 76 (56% Ag), 79 (80% Ag), 80 (71% Ag), 81 (63% Ag), 82 (57% W), 86 (99% Ag), 87 (50% Ag), 90 (46% Ag), 94 (73% Ag), 96 (94% Ag), 105 (97% Ag), 105 (45% Ag), 106 (56% Ag), 109 (74% W), 114 (58% W), 118 (65% Ag), 119 (35% W), 119 (68% W), 120 (70% Ag), 120 (69% Ag), 122 (62% Ag), 122 (57% W), 124 (43% W), 136 (57% Ag), 140 (65% Ag), 144 (74% O), 152 (89% O), 155 (84% O), 158 (58% Ag), 161 (55% Ag), 169 (83% O), 175 (76% W), 175 (42% O), 176 (48% O), 180 (65% O), 180 (80% W), 182 (70% O), 184 (91% O), 190 (61% W), 195 (53% W), 197 (49% W), 198 (49% O), 200 (75% O), 213 (73% O), 214 (90% O), 215 (98% O), 217 (88% O), 222 (96% O), 238 (89% O), 242 (79% O), 246 (90% O), 249 (97% O), 252 (69% O), 259 (87% O), 261 (75% O), 280 (95% O), 280 (97% O), 288 (84% O), 289 (99% O), 290 (97% O), 293 (92% O), 294 (87% O), 295 (98% O), 316 (92% O), 317 (97% O), 318 (94% O), 321 (93% O), 322 (91% O), 324 (84% O), 324 (85% O), 339 (99% O), 341 (97% O), 343 (96% O), 348 (93% O), 350 (99% O), 350 (93% O), 351 (97% O), 374 (89% O), 375 (96% O), 380 (97% O), 382 (89% O), 383 (96% O), 384 (98% O), 390 (97% O), 398 (96% O), 408 (90% O), 411 (90% O), 433 (94% O), 437 (94% O), 474 (99% O), 474 (99% O), 481 (100% O), 483 (100% O), 485 (99% O), 486 (99% O), 546 (95% O), 555 (95% O), 566 (96% O), 570 (94% O), 577 (94% O), 585 (97% O), 615 (96% O), 623 (95% O), 642 (96% O), 645 (94% O), 649 (95% O), 662 (93% O), 685 (92% O), 689 (91% O), 690 (92% O), 692 (92% O), 693 (93% O), 697 (90% O), 702 (94% O), 717 (90% O), 763 (91% O), 767 (90% O), 782 (91% O), 786 (90% O), 796 (98% O), 798 (99% O), 800 (98% O), 802 (98% O), 834 (97% O), 837 (97% O), 846 (96% O), 852 (96% O). In a polar crystal these are the transverse frequencies.", "The lowest frequency is too near zero to tell whether the crystal would distort, since for such a vibration a real one under 20 cm⁻¹ can't be told from an imaginary one.", "Each element's frequency in cm⁻¹, if one of its atoms moved in every primitive cell, all in step, with the other atoms held, as a root mean square over sites and directions: Ag 96, W 244 and O 471. The root mean square of all the frequencies at Γ, with the three acoustic ones as zero, is 371 cm⁻¹."], "on_the_method": {"caveats": ["The lowest frequency is too near zero to tell whether the crystal would distort, since for such a vibration a real one under 20 cm⁻¹ can't be told from an imaginary one."]}}, "run_times": {"this_calculation": ["VASP, optB86b-vdW forces in one displaced cell for Γ phonons, 90 runs (56 atoms, 24 k-points): 39 min to 2.6 h each on 16 vCPUs, summing to 93 h."]}}